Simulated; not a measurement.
{"formula": "Mn2Rh3Ir3", "space_group": "Pmmm", "property": "electric field gradients and quadrupole couplings", "method": {"name": "r²SCAN", "program": "dft", "known_error": "These runs use the DFT code's usual PAW data, as the ground state did."}, "notes": ["The gradients are for atoms at rest. Vzz is the tensor's principal value of largest size. A coupling is the size of eQVzz/h, for the isotope's tabulated quadrupole moment Q (Stone, IAEA, INDC(NDS)-0833, 2021). A site's number counts its element's sites in the structure's order.", "Spin–orbit coupling is left out, which can move the gradients at and beside Ir. In our tests it moved some heavy elements' by next to nothing, and Bi's in Bi₂Se₃ by over half.", "The gradients are those of the magnetic state, whose order, uneven filling of the orbitals or slight distortion can give a site a gradient or an asymmetry that the structure's symmetry forbids. Where it makes a site's atoms differ, the largest is given. An NQR line leaves out the hyperfine field of that order, which would split it.", "The remaining notes are on the crystal's structure and ground state.", "r²SCAN can give a metal moments that are too large, or that the real one lacks, and can choose the wrong order."], "caution": "Some of these results are doubtful; see the notes after them.", "values": {"sites": {"Mn": {"Vzz_1e21_V_per_m2": -0.98, "asymmetry": 0.69, "isotope": "55Mn", "quadrupole_coupling_size_MHz": 7.86, "highest_NQR_line_MHz": 2.19}, "Rh1": {"Vzz_1e21_V_per_m2": -0.77, "asymmetry": 0.7}, "Rh2": {"Vzz_1e21_V_per_m2": -1.32, "asymmetry": 0.33}, "Ir1": {"Vzz_1e21_V_per_m2": -3.85, "asymmetry": 0.11, "Vzz_axis": "along b", "isotope": "191Ir", "quadrupole_coupling_size_MHz": 76.0, "highest_NQR_line_MHz": 38.1}, "Ir2": {"Vzz_1e21_V_per_m2": -3.79, "asymmetry": 0.9, "Vzz_axis": "along b", "isotope": "191Ir", "quadrupole_coupling_size_MHz": 74.8, "highest_NQR_line_MHz": 42.2}, "Ir3": {"Vzz_1e21_V_per_m2": -1.84, "asymmetry": 0.58, "Vzz_axis": "along a", "isotope": "191Ir", "quadrupole_coupling_size_MHz": 36.3, "highest_NQR_line_MHz": 19.1}}}, "structure": {"cell": {"a": 3.798, "b": 3.823, "c": 7.605}, "sites": [["Mn", "2q", 0, 0, 0.2499], ["Rh", "1e", 0, 0.5, 0], ["Rh", "2t", 0.5, 0.5, 0.2498], ["Ir", "1b", 0.5, 0, 0], ["Ir", "1d", 0.5, 0, 0.5], ["Ir", "1g", 0, 0.5, 0.5]], "relaxed_in": "r²SCAN", "starting_structure": "a calculated one from the Alexandria database"}, "ground_state": {"method": "r²SCAN", "program": "dft", "energy_above_hull_meV_per_atom": 20, "magnetic_order": "antiferromagnetic"}, "notes_on_the_results": {"notes": ["At Ir1, a coarser mesh of k-points changes the gradient by 6%.", "At Ir2, a coarser mesh of k-points changes the gradient by 5%.", "At Ir3, a coarser mesh of k-points changes the gradient by 12%.", "By Löwdin's projections in the DFT code, Ir1's d orbitals hold 7.97 electrons, and dxy + dx²−y² − (dxz + dyz)/2 − dz² is +0.09, with z along the axis of Vzz; Ir2's d orbitals hold 7.96 electrons, and dxy + dx²−y² − (dxz + dyz)/2 − dz² is +0.11, with z along the axis of Vzz; Ir3's d orbitals hold 7.95 electrons, and dxy + dx²−y² − (dxz + dyz)/2 − dz² is +0.10, with z along the axis of Vzz. These counts move charge from anions to cations, so they compare only between sites with like neighbours, and to about 0.03 electron. A positive imbalance makes Vzz more positive, but uneven p orbitals, which aren't counted, often outweigh it.", "The gradient at Ir1, Ir2 and Ir3 is less sure than the known error says.", "At Mn, Rh1 and Rh2, a coarser mesh of k-points may change the gradient by up to a quarter, or by 0.04 × 10²¹ V/m² where it is small.", "Where the asymmetry is near 1, Vzz's sign and axis say little."]}, "run_times": {"this_property": ["r²SCAN single point with electric field gradients (16 atoms, 882 k-points, spin-polarised): 94 s on 16 vCPUs (Intel Xeon).", "r²SCAN single point with electric field gradients on a coarser k-mesh as a check (16 atoms, 400 k-points, spin-polarised): 97 s on 16 vCPUs (Intel Xeon).", "r²SCAN single point (16 atoms, 400 k-points, spin-polarised): 54 s on 16 vCPUs (AMD EPYC).", "Together these used 65 vCPU-minutes."]}}